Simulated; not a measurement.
{"formula": "SeOF2", "space_group": "Pca2_1", "property": "refractive index and optical absorption", "method": {"name": "r²SCAN+rVV10 by independent particles, moved to HSE06's gap, without excitons, local fields, phonons or spin–orbit coupling", "program": "dft", "known_error": "In our tests on three crystals of molecules or rare-gas atoms the refractive index was 6 to 9% too high, partly because their relaxed cells are denser than the measured ones."}, "notes": ["The onsets rest on HSE06's gap, which is too narrow in such crystals, and leave out excitons, which lower a real edge and so take back much of that error, or reverse it. In our two tests, that gap lay 0.3 and 0.4 eV above the measured edge of absorption.", "The remaining notes are on the crystal's structure and ground state.", "In a crystal of molecules, the gap in r²SCAN+rVV10 was typically 35 to 45% narrower than by G₀W₀ in our tests."], "structure": {"cell": {"a": 5.488, "b": 7.387, "c": 6.062}, "sites": [["Se", "4a", 0.0385, 0.1881, 0], ["O", "4a", 0.2529, 0.088, 0.1362], ["F", "4a", 0.1251, 0.7174, 0.7205], ["F", "4a", 0.1737, 0.3956, 0.9456]], "relaxed_in": "r²SCAN+rVV10", "starting_structure": "a measured one from the Crystallography Open Database"}, "values": {"refractive_index_at_long_wavelengths": 1.68, "electronic_permittivity": 2.84, "refractive_index_at_589_nm": 1.71, "refractive_index_at_589_nm_by_polarisation": {"along a": 1.73, "along b": 1.71, "along c": 1.7}, "birefringence_at_long_wavelengths": 0.03, "birefringence_at_589_nm": 0.032, "abbe_number": 37, "onset_of_direct_absorption_at_1_per_μm_eV": 5.71, "onset_above_band_gap_eV": 0.21, "onset_of_direct_absorption_at_10_per_μm_eV": 5.99, "direct_absorption_at_589_nm_per_μm": 0, "efficiency_of_an_ideal_solar_cell_0.5_μm_thick_by_direct_absorption_percent": 0.0}, "ground_state": {"method": "r²SCAN+rVV10", "program": "dft", "energy_above_hull_meV_per_atom": 0, "magnetic_order": "none"}, "notes_on_the_results": {"notes": ["Every transition is moved up by 1.03 eV, which makes the least direct gap 5.50 eV, as in HSE06. That is also its band gap.", "The transition across r²SCAN+rVV10's least direct gap, at Γ, is forbidden or nearly so: its Kane energy 2|p|²/m is under 0.01 eV. The first transition at that point whose mean Kane energy is 1 eV or more lies 0.21 eV higher.", "Some polarisation reaches 1 per μm at 5.69 eV, and at 6.12 eV all of them do, a spread of 0.42 eV. By axis, it is first reached at 5.69 eV along a, 6.12 eV along b and 5.81 eV along c.", "Up to 13 eV, the mean ε₂, smoothed by 0.1 eV, has 5 peaks, of which the lowest in energy and the most prominent are 3.8 at 6.8 eV, 3.4 at 7.9 eV, 2.2 at 9.8 eV and 2.4 at 10.9 eV.", "The remaining notes are on the crystal's structure and ground state.", "Its volume ends 7% smaller than in the measured structure from which it began. The calculation leaves out thermal and zero-point expansion."]}, "run_times": {"this_property": ["HSE06 single point (16 atoms, 24 k-points): 13 s on 16 vCPUs (AMD EPYC).", "r²SCAN+rVV10 single point with independent-particle optics (16 atoms, 72 k-points, 36-point k-mesh for the optics, 124 bands, k·p interpolation between the k-points): 54 s on 4 vCPUs (AMD EPYC).", "r²SCAN+rVV10 single point with independent-particle optics (16 atoms, 72 k-points, 1 k-point for the optics, 30 empty bands): 34 s on 4 vCPUs (AMD EPYC).", "Together these used 9.3 vCPU-minutes."]}}